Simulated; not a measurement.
{"formula": "Cs2CuVSe4", "space_group": "Fddd", "property": "electric field gradients and quadrupole couplings", "method": {"name": "r²SCAN+rVV10", "program": "dft", "known_error": "In our tests on 74 crystals, 83 quadrupole couplings of various elements lay typically 10% from the measured ones, and within 25% four times in five, though small ones can be far off."}, "notes": ["The gradients are for atoms at rest. Vzz is the tensor's principal value of largest size. A coupling is the size of eQVzz/h, for the isotope's tabulated quadrupole moment Q (Stone, IAEA, INDC(NDS)-0833, 2021).", "The remaining notes are on the crystal's structure and ground state.", "r²SCAN+rVV10 puts Cu's and Ag's filled d levels too high, so such a compound's gap is typically 0.6 to 1.1 eV too narrow, and can close."], "structure": {"origin_choice": 2, "cell": {"a": 5.646, "b": 14.346, "c": 24.872}, "sites": [["Cs", "16g", 0.125, 0.125, 0.4455], ["Cu", "8a", 0.125, 0.125, 0.125], ["V", "8b", 0.125, 0.125, 0.625], ["Se", "32h", 0.1097, 0.2828, 0.9284]], "relaxed_in": "r²SCAN+rVV10", "starting_structure": "a calculated one, made by putting other elements into a structure from the Materials Project or the Crystallography Open Database and relaxing it with the learned potential PET-OMat"}, "values": {"sites": {"Cs": {"Vzz_1e21_V_per_m2": -1.1, "asymmetry": 0.51, "isotope": "133Cs", "quadrupole_coupling_size_MHz": 0.091, "highest_NQR_line_MHz": 0.019}, "Cu": {"Vzz_1e21_V_per_m2": -1.1, "asymmetry": 0.51, "Vzz_axis": "along a", "isotope": "63Cu", "quadrupole_coupling_size_MHz": 5.83, "highest_NQR_line_MHz": 3.04}, "V": {"Vzz_1e21_V_per_m2": 0.62, "asymmetry": 0.7, "isotope": "51V", "quadrupole_coupling_size_MHz": 0.777, "highest_NQR_line_MHz": 0.158}, "Se": {"Vzz_1e21_V_per_m2": -7.21, "asymmetry": 0.77}}}, "ground_state": {"method": "r²SCAN+rVV10", "program": "dft", "energy_above_hull_meV_per_atom": 0, "magnetic_order": "none"}, "notes_on_the_results": {"notes": ["By Löwdin's projections, Cu's d orbitals hold 9.70 electrons, and dxy + dx²−y² − (dxz + dyz)/2 − dz² is +0.02, with z along the axis of Vzz. These counts move charge from anions to cations, so they compare only between sites with like neighbours, and to about 0.03 electron. A positive imbalance makes Vzz more positive, but uneven p orbitals, which aren't counted, often outweigh it."]}, "run_times": {"this_property": ["r²SCAN+rVV10 single point with electric field gradients (16 atoms, 80 k-points): 12 s on 16 vCPUs (AMD EPYC).", "r²SCAN+rVV10 single point (16 atoms, 80 k-points): 20 s on 16 vCPUs (Intel Xeon).", "Together these used 8.5 vCPU-minutes."]}}